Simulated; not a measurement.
{"formula": "Ni3S2", "space_group": "R32", "property": "relaxed structure and ground state", "method": {"name": "vdW-DF2", "program": "VASP 6.6.1", "in_general": "The crystal is relaxed with density functional theory in VASP, a plane-wave PAW code, using vdW-DF2, a nonlocal van der Waals functional, with spin. DFT starts from a learned potential's guess (PET-MAD or PET-OMat) where that lies near the starting structure, and from the starting structure too where the guess goes far. A few collinear magnetic orders are tried wherever a moment survives, and the relaxation keeps the starting symmetry unless such an order lowers it. All this is at 0 K, for perfectly ordered crystals, without zero-point energy, spin–orbit coupling or a Hubbard U. VASP gives the energies, forces and stresses, and our own optimiser moves the atoms and the cell, with the stress corrected for the finite cutoff."}, "structure": {"cell": {"a": 5.936, "c": 7.366}, "sites": [["Ni", "9d", 0.7443, 0, 0], ["S", "6c", 0, 0, 0.2446]], "relaxed_in": "vdW-DF2", "starting_structure": "a measured one from the Crystallography Open Database", "before_relaxation": {"space_group": "R32", "cell": {"a": 5.746, "c": 7.135}, "sites": [["Ni", "9d", 0.747, 0, 0], ["S", "6c", 0, 0, 0.245]]}}, "values": {"volume_Å3_per_atom": 14.98, "density_g_per_cm3": 5.32, "formation_energy_eV_per_atom": -0.319, "band_gap_eV": 0.0, "magnetic_order": "none"}, "measured": ["Measured at an unlisted temperature: a = 5.746 Å and c = 7.135 Å (Fleet, American Mineralogist 62, 341, 1977; COD 9000564). The relaxed volume is 10.2% larger. In the measured cell, the relaxed fractional coordinates put every atom within 0.02 Å of its measured place."], "notes_on_the_results": {"notes": ["Relaxed Ni₃S₂: space group R32, 5 atoms in the primitive cell, 14.98 Å³ per atom, 5.32 g/cm³", "Neighbours: Ni has 4 S (2 at 2.34 and 2 at 2.36 Å) and 4 Ni (2 at 2.58 and 2 at 2.63 Å). S has 6 Ni (3 at 2.34 and 3 at 2.36 Å).", "Formation energy: −0.319 eV per atom, from ferromagnetic fcc Ni (space group Fm-3m) and orthorhombic S₈ (space group Fddd).", "Magnetism: no moments. No lower state came from starting with parallel spins.", "Band gap (vdW-DF2): none, so it is a metal. The density of states at the Fermi level, averaged over about 0.1 eV, is 0.53 per eV per atom."]}, "run_times": {"this_calculation": ["The learned potential PET-OMat, first guess at the structure, which DFT may not use (5 atoms): 16 s on 4 vCPUs (Intel Xeon).", "VASP, vdW-DF2 single point, 5 runs (5 atoms): from 33 s (500 k-points, light settings) to 64 s (500 k-points, spin-polarised, light settings) on 16 vCPUs, summing to 3.9 min.", "The learned potential PET-OMat, finite-difference Hessian to precondition DFT's relaxation, 2 runs (5 atoms): 8 to 11 s each on 4 vCPUs.", "VASP, vdW-DF2 relaxation, 2 runs (5 atoms): 97 s (250 k-points, 4 steps) and 2.2 min (686 k-points, 3 steps) on 16 vCPUs (AMD EPYC).", "VASP, vdW-DF2 single point with band energies (5 atoms, 686 k-points, bands at 182 k-points): 95 s on 16 vCPUs (AMD EPYC).", "Together these used 2.5 vCPU-hours."]}}